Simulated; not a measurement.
{"formula": "TiTaGeC", "space_group": "P6_3mc", "property": "optical response and colour of a metal", "method": {"name": "r²SCAN", "program": "dft", "known_error": "In our tests on 21 metals, its reflectance near 633 nm missed the measured one by 4 percentage points in the median, but by 19 to 28 in copper, TiN and AuAl₂, and in an earlier test by 38 in VN."}, "notes": ["The spectrum is that of independent particles, without local fields or spin–orbit coupling. The free electrons' damping isn't calculated, but taken as 0.1 eV. The transitions between bands are smeared by 0.1 eV, and their lifetimes, which would smooth peaks and dips, are left out.", "A reflectance is a flat surface's at normal incidence, and the colour is that of its mirror reflection in daylight. They and ε are means over polarisations. The film is free-standing and has that mean ε, and the sunlight is AM1.5G. The sphere is far smaller than the wavelength, and a value for a range is a mean over photon energy.", "The lowest plasmon is taken as the first energy at which ε₁ rises through zero with an ε₂ under 2, or under 5 if that zero is sharp. The strongest peak of energy loss can lie far higher. Over 8 eV ε₁ often grazes zero, so the plasmon can be many eV wide, and another zero could have counted. Its energy hasn't been tested against measurement."], "values": {"unscreened_plasma_energy_of_free_electrons_eV": 5.29, "least_unscreened_plasma_energy_over_polarisations_eV": 4.12, "polarisation_of_plasmon_and_onset": "across c", "lowest_plasmon_eV": 21.04, "interband_onset_eV": null, "reflectance_percent": {"450 nm": 45, "550 nm": 46, "633 nm": 49, "650 nm": 50}, "permittivity_at_633_nm": {"ε1": 1.4, "ε2": 16}, "interband_ε2": {"0.5 eV": 37, "0.75 eV": 30, "1 eV": 33, "1.25 eV": 31, "1.5 eV": 20, "2 eV": 16, "3 eV": 14, "5 eV": 12}, "colour_CIELAB": {"L*": 74, "a*": 3, "b*": 2, "C*": 3}, "sunlight_absorbed_by_an_opaque_piece_percent": 43, "daylight_through_a_10_nm_film_percent": 29, "width_of_hyperbolic_range_eV": 0.0, "absorption_of_a_small_sphere_in_water_um2_per_um3": {"400 to 700 nm": 15, "700 to 1350 nm": 5.8}, "mean_interband_ε2_from_800_to_2500_nm": 30}, "structure": {"cell": {"a": 3.117, "c": 12.985}, "sites": [["Ti", "2b", "1/3", "2/3", 0], ["Ta", "2b", "1/3", "2/3", 0.317], ["Ge", "2b", "1/3", "2/3", 0.6561], ["C", "2a", 0, 0, 0.4123]], "relaxed_in": "r²SCAN", "starting_structure": "a calculated one from the Open Quantum Materials Database"}, "ground_state": {"method": "r²SCAN", "program": "dft", "energy_above_hull_meV_per_atom": 2, "magnetic_order": "none"}, "notes_on_the_results": {"notes": ["The free electrons' plasma energy is 5.29 eV (5.8 across c and 4.1 along c). The plasmon is given for light polarised across c, where the crystal conducts best. That polarisation's ε₁ first rises through zero at 1.98 eV, but with an ε₂ of 15 that is too damped to count as a plasmon. The lowest zero that is sharp, or has little loss, is the plasmon at 21.04 eV.", "For light polarised across c, the ε₂ of the transitions between bands is already over 1 at 0.3 eV, the lowest energy that is looked at, so no onset is given. A clear window, in which it stays under 1 just above the plasmon, is looked for only where the plasmon lies under 5 eV.", "At 633 nm, by axis, ε is −0.17 + 15i across c and 4.6 + 20i along c.", "The absorption of a small sphere of it in water has no strong, clear peak between 0.5 and 5 eV, but rises to 40 μm² per μm³ by 5 eV. The sphere's plasmon needs ε₁ near −3.5 and a small ε₂.", "From 4.48 eV to 6.22 eV, ε₁ is negative for one polarisation and positive for another, and that is the widest of several such stretches. But to count as hyperbolic it has to be larger in size than ε₂ in both, and no such range is 0.05 eV wide. Within that stretch it comes nearest at 5.90 eV, where ε is −2.8 + 9.0i across c and 4.0 + 13i along c."]}, "run_times": {"this_property": ["r²SCAN single point with independent-particle optics (8 atoms, 784 k-points, 100 bands, k·p interpolation between the k-points): 70 s on 4 vCPUs (AMD EPYC)."]}}